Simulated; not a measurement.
{"formula": "Bi8Se9", "space_group": "R-3m", "property": "lattice thermal conductivity", "of": {"temperature_K": 300}, "method": {"name": "the phonons' Boltzmann equation with three-phonon, four-phonon and isotope scattering but none by electrons, and wave-like tunnelling between branches, on forces from r²SCAN+rVV10", "program": "The DFT code, phono3py 4.13 and FourPhonon 1.3, with our own scripts for the force constants", "known_error": "In our test of r²SCAN+rVV10 near 300 K on 14 crystals of layers or chains, and none of molecules, it was typically a factor of 1.4 from the measured value, and mostly too high. None of those was a metal or a magnet, or held hydrogen."}, "notes": ["The conductivity is a mean over directions, for the perfect lattice as it is at 0 K, whether or not that survives to this temperature.", "The force constants were fitted to the forces in 82 randomly displaced supercells, without the long-range forces of Born charges, which need a gap.", "The strongest bonds set the cubic forces' share, which says little of a loosely held atom.", "The carriers' medians are weighted by the heat that each mode carries, and that of the free path needn't be the product of the other two. These medians follow whichever modes still carry the heat, so more scattering can raise them.", "Branches are counted from the lowest at each wavevector.", "The phonons' mesh has 441 wavevectors, and a listed mode's share of the heat is that of all its equivalent wavevectors together. The modes nearest Γ also stand for the longer waves that the mesh misses, so their shares, and those of the lowest frequencies, depend on the mesh.", "Tunnelling between branches is in the conductivity, and is left out of the shares of the heat and of the medians.", "The grains' walls are taken to scatter every phonon.", "An element's sites are numbered in the order in which the structure lists them.", "The heat capacity and the diffusivity too are the vibrations' alone.", "The supercells' electrons are smeared by 0.2 eV, which weakens any anomaly that comes from the Fermi surface.", "Wavevectors q are in the reciprocal axes of the conventional cell.", "The vibrations are calculated without spin–orbit coupling, which can shift them with such heavy atoms."], "caution": "Some of these results are doubtful; see the notes after them.", "structure": {"cell": {"a": 4.19, "c": 99.802}, "sites": [["Bi", "6c", 0, 0, 0.1154], ["Bi", "6c", 0, 0, 0.1755], ["Bi", "6c", 0, 0, 0.3525], ["Bi", "6c", 0, 0, 0.4106], ["Se", "3a", 0, 0, 0], ["Se", "6c", 0, 0, 0.0621], ["Se", "6c", 0, 0, 0.2367], ["Se", "6c", 0, 0, 0.2989], ["Se", "6c", 0, 0, 0.4643]], "relaxed_in": "r²SCAN+rVV10", "starting_structure": "a calculated one from the Materials Project"}, "values": {"conductivity_W_per_m_K": 1.6, "conductivity_by_axis_W_per_m_K": null, "isotopically_pure_conductivity_W_per_m_K": 1.6, "conductivity_in_100_nm_grains_W_per_m_K": 1.4, "frequency_below_which_heat_is_carried_in_100_nm_grains_cm-1": {"50%": 37, "90%": 102}, "percent_of_heat_by_the_lowest_three_branches_in_100_nm_grains": 33, "lattice_thermal_diffusivity_mm2_per_s": 1.2, "isochoric_heat_capacity_MJ_per_m3_K": 1.36, "heat_carriers": {"median_free_path_nm": 19, "median_speed_km_per_s": 1.3, "median_lifetime_ps": 15, "percent_of_heat_capacity_that_carries_half_the_heat": 2.7}, "frequency_below_which_heat_is_carried_cm-1": {"50%": 34, "90%": 94}, "percent_of_heat_by_frequency_cm-1": {"0 to 20": 20, "20 to 40": 53, "40 to 60": 10, "60 to 80": 5, "80 to 100": 3, "100 to 120": 5, "over 120": 5}, "percent_of_heat_by_branch": {"1": 8, "2": 15, "3": 14, "4": 8, "5": 5, "6": 5, "7 to 51": 45}, "modes_that_carry_the_most_heat": [{"branch": 3, "at": "q = (0, 0, 1/3)", "equivalent_wavevectors": 2, "frequency_cm-1": 2, "speed_km_per_s": 2.1, "lifetime_ps": 1700, "percent_of_heat": 2.5}, {"branch": 3, "at": "q = (0, 1/7, 1/3)", "equivalent_wavevectors": 6, "frequency_cm-1": 20, "speed_km_per_s": 1.4, "lifetime_ps": 24, "percent_of_heat": 1.2}, {"branch": 3, "at": "q = (1/7, 0, 0)", "equivalent_wavevectors": 6, "frequency_cm-1": 21, "speed_km_per_s": 1.6, "lifetime_ps": 19, "percent_of_heat": 1.1}, {"branch": 2, "at": "q = (0, 1/7, 1)", "equivalent_wavevectors": 6, "frequency_cm-1": 19, "speed_km_per_s": 1.3, "lifetime_ps": 30, "percent_of_heat": 1.0}, {"branch": 2, "at": "q = (0, 1/7, 4/3)", "equivalent_wavevectors": 6, "frequency_cm-1": 19, "speed_km_per_s": 1.3, "lifetime_ps": 31, "percent_of_heat": 0.9}, {"branch": 2, "at": "q = (0, 1/7, 2/3)", "equivalent_wavevectors": 6, "frequency_cm-1": 20, "speed_km_per_s": 1.2, "lifetime_ps": 31, "percent_of_heat": 0.9}, {"branch": 12, "at": "q = (1/7, 0, 0)", "equivalent_wavevectors": 6, "frequency_cm-1": 40, "speed_km_per_s": 2.0, "lifetime_ps": 9.5, "percent_of_heat": 0.9}, {"branch": 3, "at": "q = (1/7, 0, 1/3)", "equivalent_wavevectors": 6, "frequency_cm-1": 21, "speed_km_per_s": 1.6, "lifetime_ps": 16, "percent_of_heat": 0.9}], "heat_capacity_weighted_anharmonic_linewidth_percent_of_frequency": 3.6, "cubic_forces_at_classical_thermal_displacements_percent_of_harmonic": 20, "four_phonon_percent_of_heat_carrying_phonons_scattering": 10, "tunnelling_percent_of_conductivity": 16}, "ground_state": {"method": "r²SCAN+rVV10", "program": "dft", "energy_above_hull_meV_per_atom": 4, "magnetic_order": "none"}, "notes_on_the_results": {"notes": ["The values by direction aren't settled, since the mesh of phonons is too coarse for them.", "In r²SCAN+rVV10 the crystal has no gap, or one of under 0.1 eV. Heat that electrons carry, which is most of a good metal's, is left out, and so is their scattering of phonons. In our test, InAs, InSb and black phosphorus, whose calculated gaps are under 0.1 eV, came within 13% of their measured conductivities. Cu, TiC and θ-TaN came within 15% of the lattice's part in published calculations that have that scattering, but W was 4 times as high. Al was about 2 to 3.5 times as high as published even without it. TiN, HfN, TaC and NbC, which were checked for their high values, were 4 to 9 times as high as published lattice parts.", "The conductivity would be 12% higher without four-phonon scattering, and 3% lower in the relaxation-time approximation.", "Our own correction for the longest sound waves, which phono3py's mesh samples poorly, has taken 25% off the conductivity.", "Tunnelling isn't calculated again for the mean values without four-phonon scattering, with one isotope of each element and in grains, but is held at 0.25 W/(m K).", "By the fitted force constants, the lowest optical mode at Γ is 13 cm⁻¹, moving the atoms mostly perpendicular to c, with 70% of its kinetic energy on Bi (36% on Bi4 and 34% on Bi1) and 30% on Se (11% on Se2); and the lowest mode of the waves that double the cell, at q = (0, 0, 3/2), is 8 cm⁻¹, moving the atoms mostly perpendicular to c, with 76% of its kinetic energy on Bi (31% on Bi2 and 24% on Bi1) and 24% on Se. Under 40 cm⁻¹ the fit can be off by tens of cm⁻¹, and can hide a weak instability.", "A separate calculation of its harmonic spectrum, by frozen waves, found no imaginary mode at its own wavevectors.", "The remaining notes are on the crystal's structure and ground state.", "The ground state's bands, in r²SCAN+rVV10, touch or overlap only slightly, and that functional can close a real gap.", "Spin–orbit coupling takes the ground state's density of states at the Fermi level from 0.04 to 0.09 per eV per atom."]}, "run_times": {"this_property": ["Drawing of randomly displaced supercells: 1 s on 4 vCPUs (AMD EPYC).", "r²SCAN+rVV10 single point, 86 runs: from 33 s (51 atoms, 16 k-points) to 2.8 min (85 atoms, 12 k-points) on 16 vCPUs (AMD EPYC), summing to 2.0 h.", "phono3py and FourPhonon, phonon Boltzmann transport with three-phonon scattering and randomly sampled four-phonon processes, after a fit of force constants to given forces (17 atoms, 441 three-phonon q-points): 6.0 min on 16 vCPUs (Intel Xeon).", "Together these used 33 vCPU-hours."]}}